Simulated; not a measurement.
{"formula": "ThRu4P12", "space_group": "Im-3", "property": "band gap under pressure", "method": {"name": "r²SCAN, from cells of slightly less and more volume with the shape and atoms relaxed, at 0 K", "program": "dft", "known_error": "In our tests of r²SCAN on nine mostly stiff crystals without moments, the gap's dE/d ln V was on average 1.0 eV from the measured one and its dE/dP 7 meV per GPa, though a soft crystal's error per GPa can be many times that."}, "notes": ["The slopes leave out spin–orbit coupling, which can change them."], "caution": "Some of these results are doubtful; see the notes after them.", "values": {"gap_slope_with_pressure_meV_per_GPa": -1.2, "gap_slope_with_log_volume_eV": 0.21, "least_direct_gap_slope_with_log_volume_eV": 2.93, "hydrostatic_bulk_modulus_GPa": 178}, "structure": {"cell": {"a": 8.074}, "sites": [["Th", "2a", 0, 0, 0], ["Ru", "8c", 0.25, 0.25, 0.25], ["P", "24g", 0, 0.144, 0.3557]], "relaxed_in": "r²SCAN", "starting_structure": "a calculated one from the Materials Project"}, "ground_state": {"method": "r²SCAN", "program": "dft", "energy_above_hull_meV_per_atom": 0, "band_gap_eV": 0.22, "band_gap_with_spin_orbit_eV": 0.2, "magnetic_order": "none"}, "notes_on_the_results": {"notes": ["With 1% less and more volume (steps of 0.01 in ln V), and the shape and atoms relaxed, the pressure changes by +1.82 and −1.74 GPa, which is a bulk modulus of 178 GPa.", "The r²SCAN gap changes by −3 meV when squeezed and by +1 meV when stretched, so dE/d ln V is 0.21 eV and dE/dP is −1.2 meV per GPa. The two sides differ, so that slope is rough.", "The least direct gap changes by −30 meV when squeezed and by +29 meV when stretched, so its dE/d ln V is 2.93 eV and its dE/dP is −16.5 meV per GPa.", "A slope of under 1 eV in the volume is within the method's error, so even its sign is unsure.", "The remaining notes are on the crystal's structure and ground state.", "In r²SCAN, a gap as narrow as this crystal's is often half the real one, or less."]}, "run_times": {"this_property": ["r²SCAN relaxation in a fixed cell, 3 runs (17 atoms, 6×6×6 k-mesh): from 7 s (1 step) to 15 s (3 steps) on 16 vCPUs (AMD EPYC), summing to 34 s.", "r²SCAN single point with band energies, 2 runs (17 atoms, 5×5×5 k-mesh, bands at 35 k-points): 16 s each on 4 vCPUs (AMD EPYC).", "Together these used 11 vCPU-minutes."]}}